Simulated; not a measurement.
{"formula": "Rb2AgSb", "space_group": "Cmcm", "property": "spin–orbit splittings at the band edges", "method": {"name": "r²SCAN with spin–orbit coupling", "program": "dft", "known_error": "In our tests on 11 semiconductors with no atom heavier than tellurium, r²SCAN's split-off energies were typically 5% under the measured ones (in Carrier and Wei, arXiv:cond-mat/0403409), while its gaps are usually too narrow, and its spin splittings have had only one test against measurement (Sakano et al., arXiv:1205.3005)."}, "notes": ["The bands, and so the gap, were made self-consistent with spin–orbit coupling, with no atom moved.", "The crystal has an inversion, which with time reversal keeps every level twofold, so no band's spins are split.", "Coordinates of k are in the reciprocal axes of the conventional cell.", "The remaining notes are on the crystal's structure and ground state.", "The gap in r²SCAN+rVV10 is typically 20 to 30% too narrow, by our tests."], "structure": {"cell": {"a": 10.888, "b": 8.404, "c": 6.443}, "sites": [["Rb", "8g", 0.17, 0.3505, 0.25], ["Ag", "4a", 0, 0, 0], ["Sb", "4c", 0, 0.7433, 0.25]], "relaxed_in": "r²SCAN+rVV10", "starting_structure": "a calculated one, made by putting other elements into a structure from the Materials Project or the Crystallography Open Database and relaxing it with the learned potential PET-OMat"}, "values": {"r²SCAN_gap_without_the_coupling_eV": 1.51, "r²SCAN_gap_with_the_coupling_eV": 1.49, "valence_top_at": "zone-boundary point k = (1, 0, 0)", "conduction_bottom_at": "Γ", "valence_spin_splitting_meV": 0, "valence_spin_splitting_coefficient_α_eV_Å": 0, "conduction_spin_splitting_meV": 0, "conduction_spin_splitting_coefficient_α_eV_Å": 0}, "ground_state": {"method": "r²SCAN+rVV10", "program": "dft", "energy_above_hull_meV_per_atom": 0, "magnetic_order": "none"}, "notes_on_the_results": {"notes": ["Without the coupling, the valence edge at the zone-boundary point k = (1, 0, 0) has three levels within 513 meV. With it, the second pair of levels there lies 368 meV lower than the first, and the third 643 meV lower. The closest fit to one threefold level has a split-off energy of 324 meV. That doesn't count as a value, since levels so far apart may be unrelated, and fit by chance.", "Without the coupling, the conduction edge isn't a threefold level that lies clear of the other bands, so it gets no split-off energy."]}, "run_times": {"this_property": ["r²SCAN single point, 2 runs (8 atoms): 10 s (36 k-points) and 18 s (144 k-points) on 4 vCPUs (Intel Xeon).", "r²SCAN single point with band energies, 2 runs (8 atoms, 36 k-points): 11 s (bands at 18 k-points) and 22 s (bands at 55 k-points) on 4 vCPUs (Intel Xeon).", "r²SCAN+SOC single point with band energies (8 atoms, 36 k-points, with a search for the band edges over many further k-points): 17 s on 16 vCPUs (Intel Xeon).", "Together these used 8.6 vCPU-minutes."]}}